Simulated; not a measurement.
{"formula": "Hf2NiAl3", "space_group": "P6_3/mmc", "property": "plasma frequency and Fermi velocity", "method": {"name": "r²SCAN", "program": "The DFT code and BoltzTraP2 26.3.1", "known_error": "In our tests on 28 metals, its plasma frequencies missed the measured ones by 13% in the median and were mostly too high, most of all in the magnets Fe and FeSn, at 1.7 and 2.6 times the measured."}, "notes": ["BoltzTraP2 interpolated the bands from 585 irreducible k-points. The sums over the Fermi surface are at 300 K, without spin–orbit coupling. The plasma frequency is Drude's, unscreened. All electrons are taken to have one mean free path λ, which isn't calculated. Correlations that make electrons heavier are left out.", "These are the figures of the magnetic order that is given, and can change much with that order."], "caution": "The crystal's structure or ground state is in some doubt; see the notes after the results.", "structure": {"cell": {"a": 5.227, "c": 8.161}, "sites": [["Hf", "4f", "1/3", "2/3", 0.0637], ["Ni", "2a", 0, 0, 0], ["Al", "6h", 0.8333, 0.6666, 0.25]], "relaxed_in": "r²SCAN", "starting_structure": "a calculated one from the Alexandria database"}, "values": {"plasma_frequency_eV": 3.13, "rms_fermi_velocity_1e5_m_per_s": 3.0, "resistivity_times_mean_free_path_1e-16_ohm_m2": 16.6, "lowest_plasma_frequency_eV": 2.52, "highest_plasma_frequency_eV": 4.09, "resistivity_times_mean_free_path_along_best_axis_1e-16_ohm_m2": 10.1, "resistivity_times_mean_free_path_along_worst_axis_1e-16_ohm_m2": 24.6, "spin_polarisation_of_current_percent": -7}, "ground_state": {"method": "r²SCAN", "program": "dft", "energy_above_hull_meV_per_atom": 18, "magnetic_order": "ferromagnetic", "kind_of_order_is_decided_in_this_method": false}, "notes_on_the_results": {"notes": ["The plasma frequency is 2.52 eV in the ab plane and 4.09 along c, with a root mean square of 3.13.", "The resistivity times λ is 24.6 × 10⁻¹⁶ Ω m² in the ab plane and 10.1 along c, with a harmonic mean of 16.6.", "The mean plasma frequency is 2.14 eV for the majority spin and 2.29 eV for the minority spin, which add in squares. In these sums the two spins have 0.25 and 0.42 states per eV and atom, with root-mean-square velocities of 3.37 and 2.77 × 10⁵ m/s. With one relaxation time, the current's spin polarisation is 7%, in favour of the minority spin.", "The remaining notes are on the crystal's structure and ground state.", "Another structure of this formula, one from the Materials Project in space group R-3m, lies 7 meV per atom below the crystal.", "The magnetic order is undecided, since the lowest states are too close to rank with confidence. DFT often gives a metal weak moments that the real one lacks, so this one's may not be real."]}, "run_times": {"this_property": ["r²SCAN single point with band energies, 7 runs (12 atoms, 600 k-points, spin-polarised): from 12 s (bands at 48 k-points) to 63 s (bands at 585 k-points) on 16 vCPUs, summing to 4.5 min.", "BoltzTraP2, band interpolation and Boltzmann transport, 4 runs (12 atoms, 14 bands): from 6 s (48 irreducible k-points) to 8 s (585 irreducible k-points) on 4 vCPUs (AMD EPYC), summing to 26 s.", "Together these used 73 vCPU-minutes."]}}